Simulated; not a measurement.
{"material": "amorphous Ti₈₃Nb₁₇ oxide", "family": "optical oxide films and glasses", "design": {"base": "Ti", "second": "Nb", "second_percent": 17, "third": null, "third_percent": 0, "fourth": null, "fourth_percent": 0}, "nominal_atomic_percent": {"Nb": 5.51, "O": 67.59, "Ti": 26.9}, "method": "One cell of this glass, which learned potentials quenched from the melt and DFT then relaxed. One cell's values scatter about the glass's. Springs kept the hot anions from pairing. So fast a quench leaves more disorder than a real glass has, and the composition may really crystallise or unmix. VASP then calculated the cells in r²SCAN+rVV10 at one k-point, without spin. A cell counts as relaxed if no force is over 0.15 eV/Å. A learned potential proposes how the ions follow a strain or a field, and directions in which it slides are pinned. That can leave one cell's modulus a fifth too high. The moduli are Voigt's averages, an upper bound. Neighbours are counted within 1.32 times the cation's usual distance to its three nearest anions, and their means are over the cations. The mean bond length averages each kind of bond's median. The formation energy is from the elements' crystals and molecules, whose runs had their own cutoff and k-meshes, with no correction. The electrons' responses are plain r²SCAN's. The spectrum is of independent electrons on a finer mesh, with the empty bands raised by HSE06's shift. Tauc's line is fitted where α is 30,000 to 200,000 per cm, and no gap is given where it ends well below the cells' lowest transitions. The index is at 633 nm, from ε∞ in a finite field, with that spectrum's dispersion.", "check_against_measurements": {"summary": "Against measurements on dense films and bulk glasses of oxides and oxynitrides, this method's mean error, and its root-mean-square error in a change, were: density 1% low and 5% (45 cases); Young's modulus 18% low and 21% (29 cases); index 1% high and 3% (34 cases); dielectric constant κ 3% low and 37% (76 cases); Tauc gap 13% low and 23% (31 cases, and 1 with no value). Over amorphous materials of all sorts, they were 1% high and 2% for 50 bond lengths, and 1% high and 13% for 53 coordination numbers. No formation energy or thermal conductivity was compared.", "properties": {"density": {"bar": "met", "least_change_taken_as_resolved": "12%"}, "Young's modulus": {"bar": "missed, with an error in a change of 21% (23% among films), against a bar of 11% and 64% for predicting no change", "least_change_taken_as_resolved": "26%"}, "refractive index": {"bar": "missed, with an error in a change of 4.1% among films, against a bar of 3.5% and 19% for predicting no change", "least_change_taken_as_resolved": "7%"}, "dielectric constant κ": {"bar": "missed, with an error in a change of 37% (45% among films), against a bar of 15% and 90% for predicting no change", "least_change_taken_as_resolved": "57%"}, "Tauc gap": {"bar": "missed, with an error in a change of 23%, against a bar of 9% and 39% for predicting no change", "least_change_taken_as_resolved": "26%"}, "mean bond length": {"bar": "missed, with an error in a change of 2.7% among films, against a bar of 2% and 22% for predicting no change", "least_change_taken_as_resolved": "4%"}, "mean coordination number": {"bar": "missed, with an error in a change of 13% (15% among films), against a bar of 10% and 69% for predicting no change", "least_change_taken_as_resolved": "17%"}}}, "atoms_in_the_cell": {"Nb": 6, "O": 67, "Ti": 26}, "density_g_per_cm3": 4.263, "youngs_modulus_gpa": 128.111, "mean_coordination": 6.0, "mean_bond_length_angstrom": 1.975, "formation_energy_ev_per_atom": -3.205, "static_dielectric_constant": 29.352, "refractive_index": 2.458, "tauc_gap_ev": 4.037, "bulk_modulus_gpa": 114.034, "shear_modulus_gpa": 48.795, "electronic_dielectric_constant": 5.671, "hse06_gap_between_levels_at_gamma_ev": 4.191, "failures": [], "structure_from_the_learned_potential": {"cubic_cell_side_angstrom": 10.397, "positions_angstrom": {"Nb": [[2.312, 2.215, 8.26], [7.658, 4.112, 1.181], [5.663, 1.652, 2.163], [7.265, 7.037, 1.425], [2.444, 7.28, 3.157], [1.76, 7.189, 10.139]], "O": [[6.437, 1.651, 7.892], [1.884, 6.396, 8.334], [0.503, 8.595, 5.981], [0.473, 5.781, 6.596], [1.069, 6.738, 4.424], [9.314, 0.469, 1.856], [4.963, 3.127, 5.596], [2.372, 8.84, 0.538], [0.246, 8.083, 9.59], [7.482, 2.654, 2.528], [2.415, 3.74, 4.77], [0.687, 2.865, 9.114], [7.008, 0.163, 2.585], [1.644, 1.669, 6.599], [2.566, 4.099, 7.994], [7.466, 3.359, 9.648], [2.159, 0.432, 8.997], [6.72, 5.533, 0.169], [7.831, 2.029, 5.105], [8.871, 5.698, 1.372], [8.729, 0.807, 9.735], [5.852, 7.926, 0.63], [8.29, 4.661, 4.893], [6.318, 1.005, 0.378], [8.279, 6.633, 8.629], [1.409, 6.556, 1.606], [6.86, 7.525, 5.756], [6.793, 5.334, 2.646], [3.53, 5.824, 3.202], [4.906, 8.65, 7.325], [0.554, 5.415, 10.007], [4.412, 9.876, 9.451], [3.728, 7.337, 9.46], [7.141, 7.728, 3.18], [5.173, 4.115, 8.721], [9.446, 3.356, 0.757], [3.09, 7.877, 5.138], [7.108, 9.306, 9.113], [9.055, 9.298, 7.583], [3.573, 2.344, 10.111], [0.099, 4.603, 3.222], [9.289, 4.207, 8.114], [3.442, 8.808, 2.843], [10.248, 1.692, 3.766], [3.61, 6.179, 6.714], [4.108, 0.616, 1.874], [3.9, 0.238, 5.906], [6.791, 10.327, 6.189], [5.191, 8.899, 4.548], [0.755, 8.972, 3.048], [4.148, 1.677, 7.789], [4.38, 3.265, 2.87], [5.269, 1.098, 4.091], [9.032, 6.866, 4.538], [2.167, 0.848, 3.934], [8.435, 8.46, 0.693], [7.088, 4.28, 7.009], [5.418, 5.729, 4.93], [2.301, 8.728, 7.54], [10.289, 3.471, 5.691], [5.593, 3.258, 0.866], [5.697, 6.47, 8.293], [1.538, 0.909, 1.161], [1.827, 3.658, 1.527], [8.753, 9.783, 4.382], [8.972, 1.768, 7.495], [3.375, 5.186, 0.014]], "Ti": [[7.064, 5.151, 8.57], [1.786, 7.266, 6.457], [10.134, 5.28, 4.847], [3.919, 5.634, 8.531], [7.826, 0.197, 7.766], [3.841, 10.276, 3.967], [7.882, 10.327, 0.752], [0.714, 4.808, 8.28], [3.554, 3.745, 1.012], [3.528, 9.929, 7.673], [4.815, 7.383, 5.884], [5.485, 2.439, 9.329], [10.086, 8.392, 4.479], [8.43, 1.209, 3.583], [8.858, 8.231, 9.054], [9.236, 2.572, 9.235], [5.363, 1.482, 6.18], [8.481, 3.274, 6.335], [6.959, 9.028, 4.774], [4.139, 4.255, 4.367], [1.289, 2.358, 4.946], [0.336, 4.692, 1.43], [2.965, 0.095, 0.31], [7.175, 6.038, 4.355], [5.363, 8.273, 9.223], [0.696, 0.384, 2.591]]}}, "structure_relaxed_by_dft": {"cubic_cell_side_angstrom": 10.383, "positions_angstrom": {"Nb": [[2.31, 2.213, 8.261], [7.637, 4.095, 1.185], [5.619, 1.651, 2.162], [7.256, 7.027, 1.426], [2.462, 7.273, 3.157], [1.77, 7.165, 10.125]], "O": [[6.439, 1.652, 7.88], [1.9, 6.372, 8.317], [0.51, 8.609, 5.966], [0.416, 5.824, 6.617], [1.112, 6.707, 4.451], [9.293, 0.435, 1.847], [4.955, 3.128, 5.592], [2.376, 8.807, 0.554], [0.253, 8.055, 9.567], [7.467, 2.648, 2.515], [2.408, 3.751, 4.745], [0.683, 2.855, 9.07], [6.98, 0.173, 2.559], [1.675, 1.673, 6.581], [2.562, 4.096, 7.952], [7.434, 3.344, 9.652], [2.16, 0.42, 8.975], [6.678, 5.529, 0.183], [7.815, 2.022, 5.095], [8.857, 5.691, 1.341], [8.712, 0.805, 9.714], [5.843, 7.949, 0.644], [8.295, 4.67, 4.927], [6.307, 1.04, 0.352], [8.245, 6.629, 8.632], [1.408, 6.541, 1.609], [6.895, 7.506, 5.789], [6.812, 5.305, 2.655], [3.547, 5.811, 3.17], [4.917, 8.649, 7.323], [0.547, 5.4, 9.977], [4.418, 9.868, 9.448], [3.733, 7.336, 9.439], [7.104, 7.715, 3.184], [5.155, 4.11, 8.722], [9.431, 3.351, 0.748], [3.096, 7.905, 5.119], [7.107, 9.309, 9.13], [9.016, 9.255, 7.546], [3.544, 2.359, 10.09], [0.082, 4.6, 3.21], [9.25, 4.208, 8.13], [3.478, 8.792, 2.834], [10.226, 1.709, 3.738], [3.588, 6.183, 6.676], [4.101, 0.609, 1.827], [3.893, 0.233, 5.917], [6.781, 10.314, 6.192], [5.203, 8.867, 4.591], [0.784, 8.96, 3.05], [4.157, 1.662, 7.794], [4.386, 3.249, 2.891], [5.248, 1.07, 4.087], [9.045, 6.854, 4.48], [2.167, 0.854, 3.922], [8.429, 8.429, 0.692], [7.058, 4.253, 7.008], [5.425, 5.746, 4.922], [2.305, 8.692, 7.554], [10.293, 3.474, 5.703], [5.55, 3.256, 0.87], [5.678, 6.466, 8.254], [1.529, 0.913, 1.141], [1.823, 3.648, 1.526], [8.739, 9.763, 4.367], [8.959, 1.77, 7.492], [3.313, 5.202, 10.377]], "Ti": [[7.036, 5.137, 8.563], [1.789, 7.264, 6.449], [10.143, 5.276, 4.841], [3.903, 5.62, 8.497], [7.831, 0.209, 7.767], [3.835, 10.218, 4.016], [7.839, 10.306, 0.729], [0.707, 4.808, 8.241], [3.537, 3.775, 1.014], [3.525, 9.911, 7.671], [4.841, 7.38, 5.89], [5.464, 2.418, 9.324], [10.086, 8.39, 4.464], [8.412, 1.209, 3.569], [8.856, 8.214, 9.038], [9.214, 2.586, 9.245], [5.374, 1.488, 6.184], [8.474, 3.272, 6.336], [6.979, 9.008, 4.807], [4.14, 4.266, 4.371], [1.305, 2.346, 4.922], [0.33, 4.708, 1.418], [2.957, 0.08, 0.302], [7.188, 6.034, 4.357], [5.367, 8.259, 9.226], [0.685, 0.387, 2.571]]}}, "run_times": ["melt and quench on the learned potential PET-MAD-S 1.6 (with VASP's single points, to correct its pressure), 6 runs (98 to 102 atoms): 7,052 to 11,091 s each on 4 vCPUs (AMD EPYC).", "r²SCAN+rVV10 relaxation in VASP, 6 runs (98 to 102 atoms): 688 to 1,070 s each on 16 vCPUs (AMD EPYC, Intel Xeon).", "r²SCAN response to a field in VASP, 4 runs (98 to 102 atoms): 1,358 to 2,950 s each on 16 vCPUs (AMD EPYC, Intel Xeon).", "r²SCAN+rVV10 force constants in VASP, 4 runs (98 to 102 atoms): 827 to 2,425 s each on 16 vCPUs (AMD EPYC).", "r²SCAN+rVV10 elastic constants in VASP, 6 runs (98 to 102 atoms): 1,612 to 3,841 s each on 16 vCPUs (AMD EPYC, Intel Xeon).", "HSE06 levels in VASP, 4 runs (98 to 102 atoms): 274 to 388 s each on 16 vCPUs (AMD EPYC, Intel Xeon).", "r²SCAN optical spectrum in VASP, 4 runs (98 to 102 atoms): 700 to 956 s each on 16 vCPUs (AMD EPYC, Intel Xeon)."]}